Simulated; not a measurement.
{"formula": "Zn2GeSiN4", "space_group": "I-4", "property": "effective masses", "method": {"name": "r²SCAN without spin–orbit coupling or phonons, as the bare bands' conductivity masses, averaged over each edge's carriers at 300 K", "program": "The DFT code and BoltzTraP2 26.3.1", "known_error": "In our tests against HSE06 with spin–orbit coupling, r²SCAN's mean masses were 8% off for the electrons of 12 semiconductors and 13% off for the holes of nine, which were mostly too light."}, "notes": ["A carrier's mass is the harmonic mean over directions.", "The distance to the next band is the least at one k-point, among the states within 0.1 eV of the edge.", "Coordinates of k are in the reciprocal axes of the conventional cell.", "The remaining notes are on the crystal's structure and ground state.", "The gap in r²SCAN is typically 20 to 30% too narrow, by our tests."], "values": {"electron_mass_mₑ": 0.27, "electron_masses_by_direction_mₑ": {"in the ab plane": 0.27, "along c": 0.27}, "electron_density_of_states_mass_mₑ": 0.27, "effective_density_of_conduction_states_at_300_K_per_cm3": 3.4e+18, "conduction_bottom_at": "Γ", "distance_to_the_next_conduction_band_eV": 0.88, "hole_mass_mₑ": 1.6, "hole_masses_by_direction_mₑ": {"in the ab plane": 1.5, "along c": 1.9}, "hole_density_of_states_mass_mₑ": 5.0, "effective_density_of_valence_states_at_300_K_per_cm3": 2.8e+20, "valence_top_at": "near k = (0.59, 0, 0)", "distance_to_the_next_valence_band_eV": 0.1}, "structure": {"cell": {"a": 4.496, "c": 8.515}, "sites": [["Zn", "2a", 0, 0, 0], ["Zn", "2c", 0, 0.5, 0.25], ["Ge", "2b", 0, 0, 0.5], ["Si", "2d", 0, 0.5, 0.75], ["N", "8g", 0.2059, 0.2607, 0.6299]], "relaxed_in": "r²SCAN", "starting_structure": "a calculated one from the Open Quantum Materials Database"}, "ground_state": {"method": "r²SCAN", "program": "dft", "energy_above_hull_meV_per_atom": 9, "magnetic_order": "none"}, "run_times": {"this_property": ["r²SCAN single point with band energies, 5 runs (8 atoms, 5×5×5 k-mesh): from 5 s (bands at 92 k-points) to 34 s (bands at 320 k-points) on 4 vCPUs, summing to 2.1 min.", "BoltzTraP2, band interpolation and Boltzmann transport (8 atoms, 4 bands, 612 irreducible k-points): 10 s on 4 vCPUs (AMD EPYC).", "Together these used 9.1 vCPU-minutes."]}}